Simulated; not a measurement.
{"formula": "FePS", "space_group": "P2_1/c", "property": "point defect", "of": {"defect": "Se on S's site"}, "method": {"name": "r²SCAN supercell at one k-point, searched from several starting structures in PBEsol, corrected for its size, and set against HSE06's band edges", "program": "VASP 6.6.1, with our DFT code for the band edges and the permittivity, and pydefect 0.10.1 for the correction", "known_error": "This sort of defect wasn't checked systematically, but donors' levels deeper than 0.1 eV were 0.4 eV from measured ones on average, and anion vacancies' 0.6 eV; formation energies were 0.5 eV off for Schottky and Frenkel pairs, nearly all in halides, and a like calculation of neutral oxygen vacancies was 0.8 eV off."}, "notes": ["Charges from +2 to −2 were calculated, in a supercell of 72 atoms whose images lie 10.5 Å apart. There, at one mean-value k-point, away from Γ, VASP relaxed 15 defect structures with PBEsol, and then, with r²SCAN, the best at each charge that the defect held. A relaxation stops, often at its first step in the second functional, once it is predicted to gain under 4 meV more in the first or 8 meV in the second, and that gain is counted. One that runs out of steps may have up to 50 meV left. The size correction (after Kumagai and Oba) uses a static permittivity of 27 to 31 by axis.", "An electron that might trap itself beside it wasn't sought. Only the nearest neighbours are listed, so longer bonds may be left out. HSE06 may make the gap of a non-magnetic compound of Fe far too wide, as it does pyrite's by over 1 eV, so levels may lie nearer one edge or both than is given. The edges' error also passes into the formation energies of charged states, and of those with a shallow or localised carrier."], "caution": "Some of these results are doubtful; see the notes after them.", "structure": {"cell": {"a": 5.5, "b": 5.489, "c": 5.544, "beta": 111.11}, "sites": [["Fe", "4e", 0.2235, 0.0008, 0.2075], ["P", "4e", 0.3524, 0.6264, 0.1266], ["S", "4e", 0.1596, 0.1255, 0.8162]], "relaxed_in": "r²SCAN", "starting_structure": "a calculated one from the Materials Project"}, "values": {"host_band_gap_eV": 1.2, "stable_charges": [0], "further_charges_may_be_stable": true, "transition_levels": [], "formation_energy_with_fermi_level_at_valence_band_top_eV": {"0": 0.51}, "formation_energy_with_fermi_level_in_mid_gap_eV": 0.51, "growth_for_these_energies": {"favours_the_defect": "most", "chemical_potentials_from_elements_at_0_K_eV": {"Se": -0.11, "S": -0.36}, "in_equilibrium_with": ["the phases into which the crystal would decompose, in its place", "solid FeP₂ from the Materials Project", "solid FeS₂ from the Materials Project", "solid FeP₄ from the Materials Project", "solid Fe₄Se₅ from our own calculations"]}}, "ground_state": {"method": "r²SCAN", "program": "our DFT code", "energy_above_hull_meV_per_atom": 37, "magnetic_order": "none"}, "notes_on_the_results": {"notes": ["Aligned by the mean electrostatic potential, HSE06's valence-band top lies 0.45 eV below r²SCAN's, and its conduction-band bottom 0.09 eV above r²SCAN's, whose gap is 0.65 eV with the supercell's settings. Unless it is said below, a deep level stays put while those edges move, so its depth changes by that edge's shift.", "The defect is neutral at every Fermi level, with no level in the gap. It isn't clear whether one of its orbitals shifts with a band edge from r²SCAN to HSE06, which leaves its donor level (between 0.82 and 1.19 eV below the conduction-band bottom) unsettled.", "At a charge of 0, it has 3 Fe at 2.26 Å and 1 P at 2.30 Å, where S had 3 Fe at 2.19 Å and 1 P at 2.22 Å.", "These energies put the crystal 15 meV per atom above its competing phases of other formulas, which is within the functional's error, so it is taken as level with them, which narrows the chemical potentials' range or fixes them.", "These numbers aren't settled, and are only for information. With the Fermi level at the valence-band top, the formation energy came out at 0.59 eV at a charge of +1.", "The remaining notes are on the crystal's structure and ground state.", "The crystal lies 37 meV per atom above another structure of this formula, one from our own calculations in space group P2_1/c too but with its atoms arranged differently.", "At its size, the gap in r²SCAN is typically 20 to 40% too narrow, by our tests, and can be under half the real one."]}, "run_times": {"this_property": ["Our DFT code, r²SCAN single point (12 atoms, 72 k-points): 7 s on 4 vCPUs (AMD EPYC).", "Our DFT code, HSE06 single point with band energies (12 atoms, 96 k-points, bands at 4 k-points): 2.2 min on 16 vCPUs (AMD EPYC).", "Our DFT code, r²SCAN single point with band energies (12 atoms, 144 k-points, bands at 4 k-points): 12 s on 4 vCPUs (AMD EPYC).", "Our DFT code, r²SCAN DFPT Γ-point phonons, permittivity and Born charges with their ground state (12 atoms, 150 k-points, further k-points of its own for the field's response): 37 s on 16 vCPUs (AMD EPYC).", "pydefect, finite-size charge corrections, 13 runs: 2 to 3 s each on 4 vCPUs (AMD EPYC), summing to 34 s.", "Its runs, timed or not, include those on the perfect crystal, and any on an element, but not those behind its hull of competing phases."]}}